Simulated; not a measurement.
{"formula": "Zr2Zn3Ga3", "space_group": "Pmmm", "property": "relaxed structure and formation energy", "method": {"name": "r²SCAN", "program": "dft", "known_error": "On alloys and other crystals with few anions or none in our tests, it missed measured formation enthalpies by 0.05 eV per atom and volumes by 1.5% on average. Its competing phases and elements may have used any of our builds. Put on one zero, their energies agreed within 0.13 meV per atom in nine of ten, but about one magnetic run in fifty ended in another state."}, "notes": ["A learned potential took the relaxation's first steps, and DFT finished it. No distortion of lower symmetry was looked for, except any that an order of spins or orbitals brings, so the crystal may be unstable against one.", "The hull is built from a list of measured and predicted phases of these elements, in the same method. Most of those were relaxed by a learned potential and then loosely by DFT, which in a few left the potential's cell as it was.", "In our tests the cohesive energies of 22 transition metals missed by 0.4 eV per atom on average, and a compound carries its elements' errors in proportion.", "The states at the Fermi level are averaged over about 0.1 eV.", "A label such as Zn1 counts that element's sites, in the structure's order.", "The formation energy is relative to ω-Zr (lower in r²SCAN than its usual form), hcp Zn and α-Ga."], "structure": {"cell": {"a": 4.031, "b": 4.079, "c": 7.995}, "sites": [["Zr", "2q", 0, 0, 0.2536], ["Zn", "1e", 0, 0.5, 0], ["Zn", "2t", 0.5, 0.5, 0.2412], ["Ga", "1b", 0.5, 0, 0], ["Ga", "1d", 0.5, 0, 0.5], ["Ga", "1g", 0, 0.5, 0.5]], "relaxed_in": "r²SCAN", "before_relaxation": {"source": "a calculated one from the Alexandria database", "space_group": "Pmmm", "cell": {"a": 4.059, "b": 4.13, "c": 8.052}, "sites": [["Zr", "2q", 0, 0, 0.2537], ["Zn", "1e", 0, 0.5, 0], ["Zn", "2t", 0.5, 0.5, 0.2418], ["Ga", "1b", 0.5, 0, 0], ["Ga", "1d", 0.5, 0, 0.5], ["Ga", "1g", 0, 0.5, 0.5]]}}, "values": {"formation_energy_eV_per_atom": -0.512, "energy_above_hull_meV_per_atom": 0, "cohesive_energy_eV_per_atom": 3.55, "band_gap_eV": 0.0, "states_at_fermi_level_per_eV_per_atom": 0.25, "unenhanced_sommerfeld_coefficient_mJ_per_K2_per_mol_of_atoms": 0.59, "density_g_per_cm3": 7.43, "volume_Å3_per_atom": 16.43, "magnetic_order": "none", "dimensions_of_bonding": 3, "is_polar": false, "nearest_neighbours_Å": {"Zn–Zn": 2.79, "Zn–Ga": 2.81, "Zr–Ga": 2.82}, "neighbours": {"Zr": "6 Ga (2 at 2.82, 2 at 2.84 and 2 at 2.86 Å) and 6 Zn (4 at 2.87 and 2 at 2.88 Å) [cuboctahedron]", "Zn1": "4 Zn at 2.79 Å, 4 Ga at 2.87 Å and 4 Zr at 2.88 Å [cuboctahedron]", "Zn2": "2 Zn at 2.79 Å, 6 Ga (2 at 2.81, 2 at 2.89 and 2 at 2.91 Å) and 4 Zr at 2.87 Å [cuboctahedron]", "Ga1": "8 Zn (4 at 2.81 and 4 at 2.87 Å) and 4 Zr at 2.86 Å [cuboctahedron]", "Ga2": "4 Zr at 2.82 Å, 4 Ga at 2.87 Å and 4 Zn at 2.91 Å [cuboctahedron]", "Ga3": "4 Zr at 2.84 Å, 4 Ga at 2.87 Å and 4 Zn at 2.89 Å [cuboctahedron]"}, "shortest_distances_of_other_pairs_Å": {"Zr–Zr": 3.94}, "lowest_mixture_of_other_formulas": [{"formula": "ZrZnGa2", "space_group": "P4/mmm", "share_of_atoms": 0.5, "formation_energy_eV_per_atom": -0.529, "structure_is_by_analogy": true}, {"formula": "ZrZn2Ga", "space_group": "P4/mmm", "share_of_atoms": 0.5, "formation_energy_eV_per_atom": -0.467, "structure_is_by_analogy": true}], "energy_above_that_mixture_meV_per_atom": -14}, "notes_on_the_results": {"notes": ["No lower state came from starting with parallel spins."]}, "run_times": {"relaxation_and_ground_state": ["The learned potential PET-MAD, first guess at the structure, which DFT may not use (8 atoms): 10 s on 4 vCPUs (AMD EPYC).", "r²SCAN single point (8 atoms, 64 k-points, spin-polarised): 14 s on 4 vCPUs (AMD EPYC).", "r²SCAN relaxation (8 atoms, 294 k-points, 5 steps): 9 s on 16 vCPUs (AMD EPYC).", "r²SCAN single point, 4 runs (8 atoms): from 9 s (216 k-points, light settings) to 19 s (648 k-points) on 4 vCPUs (AMD EPYC), summing to 53 s.", "r²SCAN relaxation (8 atoms, 648 k-points, 4 steps): 11 s on 16 vCPUs (AMD EPYC).", "r²SCAN single point with band energies (8 atoms, 392 k-points, bands at 292 k-points): 8 s on 16 vCPUs (AMD EPYC).", "Together these used 13 vCPU-minutes."]}}